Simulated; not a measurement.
{"series": "Loss of NMe2 from M(NMe2)3(NEt2) as a radical, in the gas", "what_changes": "the central atom, M", "about": "These values are gathered from the members' own records, and the series may have further members that aren't given here. A pair of members is compared in the methods that have both. The methods disagree on it if two put it in opposite orders, each by more than any stated margin, and it's otherwise too close to tell if one is within that margin. Signs are counted likewise. A percentage is null where the mean size is within the margin. Agreement between methods doesn't show that they're right.", "quantities": [{"quantity": "the reaction's enthalpy at 298 K, in kJ/mol", "methods_and_checks": [{"for": ["Ti(NMe2)3(NEt2)", "Zr(NMe2)3(NEt2)", "Hf(NMe2)3(NEt2)"], "about": "Single points, in Gaussian bases, on PBE0-D3(BJ) structures, with shared vibrational and spin–orbit terms. CCSD(T) is in a triple-zeta basis, with MP2's correction to quadruple zeta. A member may never have been made. The check that follows covers only the members that are marked as within it. On 30 measured transition metals' bond enthalpies (nearly all to F, Cl or methyl, and none of them to Zr or Hf), ωB97M-V is off by a mean of 18 kJ/mol (4.8%), and passes the marks that were set beforehand."}, {"for": ["Si(NMe2)3(NEt2)"], "about": "Single points, in Gaussian bases, on PBE0-D3(BJ) structures, with shared vibrational and spin–orbit terms. CCSD(T) is in a triple-zeta basis, with MP2's correction to quadruple zeta. A member may never have been made. The check that follows covers only the members that are marked as within it. On 36 measured main-group bond enthalpies (nearly all to H, halogens or alkyls, and none of them to Ga or In), ωB97M-V is off by a mean of 10 kJ/mol (3.1%), and passes the marks that were set beforehand."}], "members": [{"member": "Ti(NMe2)3(NEt2)", "note": "ωB97M-V's reaction energy is 34 kJ/mol below CCSD(T)'s 361 (both electronic), so the main value is unsure.", "ωB97M-V": 317.1, "PBE0-D3(BJ)": 316.4, "r²SCAN-D4": 323.3, "ωB97M(2)": 342.8, "CCSD(T)": 350.7}, {"member": "Zr(NMe2)3(NEt2)", "ωB97M-V": 373.2, "PBE0-D3(BJ)": 356.3, "r²SCAN-D4": 344.8, "ωB97M(2)": 375.3}, {"member": "Hf(NMe2)3(NEt2)", "ωB97M-V": 398.1, "PBE0-D3(BJ)": 377.7, "r²SCAN-D4": 366.2, "ωB97M(2)": 399.5}, {"member": "Si(NMe2)3(NEt2)", "ωB97M-V": 421.6, "PBE0-D3(BJ)": 389.4, "r²SCAN-D4": 371.1, "ωB97M(2)": 419.0, "CCSD(T)": 416.0}], "agreement": {"margin": 4.0, "all methods": {"on_each_member's_sign": {"agree": 4, "disagree": 0}, "on_each_pair's_order": {"agree": 6, "disagree": 0}}, "PBE0-D3(BJ) against ωB97M-V": {"on_each_member's_sign": {"agree": 4, "disagree": 0}, "on_each_pair's_order": {"agree": 6, "disagree": 0}, "mean_difference": -17.6, "mean_absolute_difference_as_percent_of_the_mean_size": 4.6, "mean_absolute_difference_in_changes_between_members_as_percent_of_their_mean_size": 29.0}, "r²SCAN-D4 against ωB97M-V": {"on_each_member's_sign": {"agree": 4, "disagree": 0}, "on_each_pair's_order": {"agree": 6, "disagree": 0}, "mean_difference": -26.2, "mean_absolute_difference_as_percent_of_the_mean_size": 7.7, "mean_absolute_difference_in_changes_between_members_as_percent_of_their_mean_size": 51.3}, "ωB97M(2) against ωB97M-V": {"on_each_member's_sign": {"agree": 4, "disagree": 0}, "on_each_pair's_order": {"agree": 6, "disagree": 0}, "mean_difference": 6.65, "mean_absolute_difference_as_percent_of_the_mean_size": 2.1, "mean_absolute_difference_in_changes_between_members_as_percent_of_their_mean_size": 25.3}, "CCSD(T) against ωB97M-V": {"on_each_member's_sign": {"agree": 2, "disagree": 0}, "on_each_pair's_order": {"agree": 1, "disagree": 0}, "mean_difference": 14.0, "mean_absolute_difference_as_percent_of_the_mean_size": 5.3, "mean_absolute_difference_in_changes_between_members_as_percent_of_their_mean_size": 37.5}}}, {"quantity": "the length of the bond that breaks, in Å", "methods_and_checks": ["Relaxed in PBE0-D3(BJ), in the DFT code. On 33 measured gas-phase bond lengths, PBE0-D3(BJ) is off by a mean of 0.009 Å (0.5%), and passes the marks that were set beforehand."], "members": [{"member": "Ti(NMe2)3(NEt2)", "PBE0-D3(BJ)": 1.907}, {"member": "Zr(NMe2)3(NEt2)", "PBE0-D3(BJ)": 2.058}, {"member": "Hf(NMe2)3(NEt2)", "PBE0-D3(BJ)": 2.043}, {"member": "Si(NMe2)3(NEt2)", "PBE0-D3(BJ)": 1.722}]}]}